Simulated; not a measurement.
{"formula": "RhCu", "space_group": "R-3m", "property": "plasma frequency and Fermi velocity", "method": {"name": "r²SCAN", "program": "The DFT code and BoltzTraP2 26.3.1", "known_error": "In our tests on 28 metals, its plasma frequencies missed the measured ones by 13% in the median and were mostly too high, most of all in the magnets Fe and FeSn, at 1.7 and 2.6 times the measured."}, "notes": ["BoltzTraP2 interpolated the bands from 826 irreducible k-points. The sums over the Fermi surface are at 300 K, without spin–orbit coupling. The plasma frequency is Drude's, unscreened. All electrons are taken to have one mean free path λ, which isn't calculated. Correlations that make electrons heavier are left out.", "These are the figures of the magnetic order that is given, and can change much with that order."], "caution": "The crystal's structure or ground state is in some doubt; see the notes after the results.", "structure": {"cell": {"a": 2.646, "c": 12.688}, "sites": [["Rh", "3a", 0, 0, 0], ["Cu", "3b", 0, 0, 0.5]], "relaxed_in": "r²SCAN", "starting_structure": "a calculated one from the Materials Project"}, "values": {"plasma_frequency_eV": 7.01, "rms_fermi_velocity_1e5_m_per_s": 4.6, "resistivity_times_mean_free_path_1e-16_ohm_m2": 5.51, "lowest_plasma_frequency_eV": 5.72, "highest_plasma_frequency_eV": 7.57, "resistivity_times_mean_free_path_along_best_axis_1e-16_ohm_m2": 5.22, "resistivity_times_mean_free_path_along_worst_axis_1e-16_ohm_m2": 6.17, "spin_polarisation_of_current_percent": 6}, "ground_state": {"method": "r²SCAN", "program": "dft", "energy_above_hull_meV_per_atom": 62, "magnetic_order": "ferromagnetic", "kind_of_order_is_decided_in_this_method": false}, "notes_on_the_results": {"notes": ["The plasma frequency is 7.57 eV in the ab plane and 5.72 along c, with a root mean square of 7.01.", "The resistivity times λ is 5.22 × 10⁻¹⁶ Ω m² in the ab plane and 6.17 along c, with a harmonic mean of 5.51.", "The mean plasma frequency is 5.09 eV for the majority spin and 4.81 eV for the minority spin, which add in squares. In these sums the two spins have 0.37 and 0.76 states per eV and atom, with root-mean-square velocities of 5.83 and 3.85 × 10⁵ m/s. With one relaxation time, the current's spin polarisation is 6%, in favour of the majority spin.", "The remaining notes are on the crystal's structure and ground state.", "Another structure of this formula, one from Alexandria in space group P4/nmm, lies 27 meV per atom below the crystal.", "The magnetic order is undecided, since the lowest states are too close to rank with confidence. DFT often gives a metal weak moments that the real one lacks, so this one's may not be real.", "The ground state leaves out spin–orbit coupling, which is strong on Rh, and can change or remove the moments, and with them the order and any gap."]}, "run_times": {"this_property": ["r²SCAN single point with band energies, 3 runs (2 atoms, 8,788 k-points, spin-polarised): from 41 s (bands at 826 k-points) to 49 s (bands at 320 k-points) on 4 vCPUs (Intel Xeon), summing to 2.3 min.", "BoltzTraP2, band interpolation and Boltzmann transport, 2 runs (2 atoms, 10 bands): 15 s (290 irreducible k-points) and 15 s (826 irreducible k-points) on 4 vCPUs (AMD EPYC).", "Together these used 11 vCPU-minutes."]}}